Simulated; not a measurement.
{"formula": "Na2Si2O5", "space_group": "P2_1/c", "property": "surface energy and band edges", "of": {"face": "(1 0 -2)", "termination": "Na, with 2 O at 0.52 Å beneath it as cut"}, "method": {"name": "r²SCAN on a slab, with HSE06 for the band edges that are marked so", "program": "dft", "known_error": "In our tests on ten faces, ionisation energies were on average 0.4 eV off in HSE06 and 0.8 in r²SCAN, and up to 1.1 and 1.7 too low (MgO), and seven faces' affinities 0.3 and 0.4 eV off on average, and up to 0.9 and 1.2; the surface energy is untested."}, "notes": ["The cut parts groups that share a corner in the crystal, and leaves the bridging O on only one of them. Such a face may bond again in a way that wasn't found, and lie much lower.", "The band edges are the crystal's own, and leave out the face's states in the gap.", "The cut isn't flat, but goes round some atoms.", "The cut breaks 13.9 Na–O (2.29 to 2.41 Å) and 4.6 Si–O (1.64 Å) bonds per nm², for the two new faces together.", "The slab is bare and stoichiometric. A learned potential (PET-OMat) chose its cut and starting positions, from which r²SCAN relaxed it, with its middle held. A reconstruction may have been missed.", "The remaining notes are on the crystal's structure and ground state.", "The gap in r²SCAN is typically 20 to 30% too narrow, by our tests."], "caution": "Some of these results are doubtful; see the notes after them.", "values": {"surface_energy_J_per_m2": 1.33, "ionisation_energy_eV": 6.72, "electron_affinity_eV": 1.45, "ionisation_energy_hse06_eV": 7.55, "electron_affinity_hse06_eV": 1.17, "gap_at_face_eV": 4.5, "filled_surface_states_above_valence_top_eV": 0.53, "empty_surface_states_below_conduction_bottom_eV": 0.24, "tensile_surface_stress_averaged_over_directions_N_per_m": 0.3, "outer_atoms_move_out_from_slab_middle_A": {"Na": -0.04}}, "structure": {"cell": {"a": 8.109, "b": 4.835, "c": 12.255, "beta": 104.01}, "sites": [["Na", "4e", 0.1204, 0.2467, 0.0565], ["Na", "4e", 0.363, 0.7246, 0.5275], ["Si", "4e", 0.0975, 0.7031, 0.2232], ["Si", "4e", 0.4728, 0.6817, 0.8183], ["O", "4e", 0.0485, 0.1252, 0.7326], ["O", "4e", 0.1103, 0.7323, 0.5986], ["O", "4e", 0.2743, 0.7457, 0.8202], ["O", "4e", 0.4055, 0.244, 0.5629], ["O", "4e", 0.4837, 0.1469, 0.2865]], "relaxed_in": "r²SCAN", "starting_structure": "a measured one from the Crystallography Open Database", "slab": {"atoms": 108, "thickness_A": 16.2, "surface_cell": {"a": 4.83, "b": 17.81, "gamma": 90.0}}}, "ground_state": {"method": "r²SCAN", "program": "dft", "energy_above_hull_meV_per_atom": 0, "magnetic_order": "none"}, "notes_on_the_results": {"notes": ["Relaxing moves Na atoms by up to 1.1 Å, so the values are of a face that has rearranged, and may no longer end as it was cut.", "The surface stress isn't converged with thickness: a thinner slab gives 0.5 N/m.", "Another cut of this face gives 1.26 J/m²."]}, "run_times": {"this_property": ["The learned potential PET-OMat, first guess at the structure, which DFT may not use (36 atoms): 11 s on 4 vCPUs (AMD EPYC).", "The learned potential PET-OMat, screening and relaxations of candidate slabs, 4 runs: from 3.4 min (at most 128 atoms, 1 face) to 15 min (at most 128 atoms, 12 faces) on 16 vCPUs (AMD EPYC), summing to 32 min.", "r²SCAN relaxation in a fixed cell, 8 runs (cell with vacuum): from 18 s (36 atoms, 8 k-points, 5 steps) to 2.5 min (180 atoms, 4 k-points, 7 steps) on 16 vCPUs (AMD EPYC), summing to 6.3 min.", "r²SCAN single point, 14 runs: from 7 s (36 atoms, 45 k-points) to 97 s (180 atoms, 6 k-points, cell with vacuum) on 16 vCPUs (AMD EPYC), summing to 6.2 min.", "r²SCAN single point (36 atoms, 6 k-points, cell with vacuum): 13 s on 4 vCPUs (AMD EPYC).", "r²SCAN single point with band energies, 4 runs (cell with vacuum): from 46 s (72 atoms, 15 k-points, bands at 29 k-points) to 2.9 min (180 atoms, 6 k-points, bands at 14 k-points) on 16 vCPUs (AMD EPYC), summing to 7.8 min.", "r²SCAN single point with band energies, 2 runs (36 atoms, bands at 1 k-point): 9 s (12 k-points) and 10 s (18 k-points) on 4 vCPUs (AMD EPYC).", "HSE06 single point with band energies (36 atoms, 12 k-points, bands at 2 k-points): 19 s on 16 vCPUs (AMD EPYC).", "HSE06 single point, 4 runs (cell with vacuum): from 38 s (36 atoms, 6 k-points) to 94 s (108 atoms, 2 k-points) on 16 vCPUs (AMD EPYC), summing to 4.5 min.", "Together these used 15 vCPU-hours.", "These runs were for 4 cuts of its faces together."]}}